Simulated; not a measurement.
{"formula": "Na3B6O10Cl", "space_group": "P2_12_12_1", "property": "band gap under pressure", "method": {"name": "r²SCAN, from cells of slightly less and more volume with the shape and atoms relaxed, at 0 K", "program": "dft", "known_error": "In our tests of r²SCAN on nine mostly stiff crystals without moments, the gap's dE/d ln V was on average 1.0 eV from the measured one and its dE/dP 7 meV per GPa, though a soft crystal's error per GPa can be many times that."}, "notes": ["The remaining notes are on the crystal's structure and ground state.", "The gap in r²SCAN is typically 20 to 30% too narrow, by our tests."], "caution": "Some of these results are doubtful; see the notes after them.", "values": {"gap_slope_with_pressure_meV_per_GPa": null, "gap_slope_with_log_volume_eV": null, "least_direct_gap_slope_with_log_volume_eV": null, "hydrostatic_bulk_modulus_GPa": 38.0}, "structure": {"cell": {"a": 7.454, "b": 9.893, "c": 12.788}, "sites": [["Na", "4a", 0.028, 0.2388, 0.2535], ["Na", "4a", 0.0556, 0.2081, 0.7577], ["Na", "4a", 0.0907, 0.9919, 0.0638], ["B", "4a", 0.0137, 0.7281, 0.9744], ["B", "4a", 0.0271, 0.265, 0.9794], ["B", "4a", 0.1203, 0.4973, 0.9325], ["B", "4a", 0.2407, 0.6306, 0.5893], ["B", "4a", 0.2538, 0.3684, 0.5907], ["B", "4a", 0.2555, 0.5, 0.7568], ["O", "4a", -0.0032, 0.1138, 0.5845], ["O", "4a", 0.0201, 0.3735, 0.9145], ["O", "4a", 0.0648, 0.6497, 0.5435], ["O", "4a", 0.0749, 0.3432, 0.5522], ["O", "4a", 0.1205, 0.7374, 0.0617], ["O", "4a", 0.1356, 0.2598, 0.066], ["O", "4a", 0.1843, 0.4991, 0.0449], ["O", "4a", 0.23, 0.6186, 0.7033], ["O", "4a", 0.2242, 0.4961, 0.363], ["O", "4a", 0.2425, 0.6213, 0.2052], ["Cl", "4a", 0.1745, 0.9793, 0.2766]], "relaxed_in": "r²SCAN", "starting_structure": "a measured one from the Crystallography Open Database"}, "ground_state": {"method": "r²SCAN", "program": "dft", "energy_above_hull_meV_per_atom": 0, "band_gap_eV": 5.9, "magnetic_order": "none"}, "notes_on_the_results": {"notes": ["With 2% less and more volume (steps of 0.02 in ln V), and the shape and atoms relaxed, the pressure changes by +0.79 and −0.73 GPa, which is a bulk modulus of 38.0 GPa. Each 1% of volume changes a by 0.75%, b by 0.03% and c by 0.22%.", "The r²SCAN gap changes by +49 meV when squeezed and by −64 meV when stretched. Those make no single slope. The squeezed side alone gives a dE/d ln V of −2.46 eV and the stretched side −3.21, and neither counts as a result.", "The least direct gap changes by +50 meV when squeezed and by −64 meV when stretched. Those make no single slope. The squeezed side alone gives a dE/d ln V of −2.48 eV and the stretched side −3.20, and neither counts as a result."]}, "run_times": {"this_property": ["r²SCAN relaxation in a fixed cell, 6 runs (80 atoms, 54 k-points): from 86 s (3 steps) to 4.2 min (6 steps) on 16 vCPUs (Intel Xeon), summing to 17 min.", "r²SCAN single point with band energies, 3 runs (80 atoms, 12 k-points): from 33 s to 69 s (both of those: bands at 21 k-points) on 16 vCPUs (Intel Xeon), summing to 2.4 min.", "Together these used 5.1 vCPU-hours."]}}